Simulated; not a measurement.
{"step": "CHC(O)CHCCHC* → CCHCCHCO* + CH*", "face": "Ru(0001)", "about": "Part of a network of reactions for the thermal atomic layer deposition of Ru on itself. The slab was cut from the crystal at rev-vdW-DF2's lattice (a = 2.711, c = 4.276 Å), and is 6.4 Å thick, with its lowest 50% of atoms held. In rev-vdW-DF2's tests of this slab with Cl, CO and an adatom, a finer k-mesh than the energies' moved an energy of adsorption by up to 0.01 eV (0.5%), a wider cell (where the site was the same) by 0.01 eV (0.6%), and more held layers by 0.07 eV (3.3%), where the percentages are of those energies' mean size.", "method": "Plane-wave PAW DFT in our DFT code. rev-vdW-DF2 made the structures and vibrations, from starts that learned potentials proposed, and r²SCAN+rVV10, optB88-vdW and RPBE are single points on those structures. optB88-vdW is close kin to rev-vdW-DF2, so their agreement shows little, and RPBE has no dispersion, so it binds large fragments too weakly. A star marks what is adsorbed. Each fragment is alone in its cell on a clean face, where a film that grows is crowded and rough. Energies are electronic, with no zero-point energy unless they say so. The slab is Ru64, with its lowest 32 atoms held, in a cell of 1.02 nm² by 22.5 Å, with a dipole correction. Its k-mesh is 2×2 shifted for structures and 3×3 shifted for energies, which are extrapolated from a Gaussian smearing of 0.2 eV. Each energy had a search for lower electronic states. rev-vdW-DF2's also tested for a magnet, and the other methods have spin only where it found one. Wavenumbers are with the slab held still, so by the reduced mass the stretch of a bond to one of its atoms is too low, by up to about half where that atom is much the lighter. Reactants and products are each at their lowest found, and apart, from runs that aren't among those timed here. Atoms count as bonded within 1.22 times the sum of their covalent radii plus 0.1 Å, and hollows of different stacking aren't told apart.", "search": "The learned potential PET-MAD began 18 scans and 40 guesses with the bonds half made, and refined the lowest, which it also tried at 24 other places. Another learned potential climbed from 32 copies of the lowest tops. DFT tried 1 of the lowest paths, and a lower one may exist. Moves between sites and conformers are taken to be faster than the step. One calculator jumped between all these structures, which is the likely cause of any warning on its trajectory's energy.", "known_errors": ["Against 15 barriers of small molecules on Ru, Rh, Ir and NiAl, derived from measurements (three are those of functionals that match molecular beams, one of them RPBE), the mean absolute error was 0.41 eV (46% of the mean size) in rev-vdW-DF2, 0.50 (55%) in r²SCAN+rVV10, 0.35 (39%) in optB88-vdW and 0.16 (18%) in RPBE. On average rev-vdW-DF2 put the 7 from the gas 0.56 eV (77%) too low, the 5 splittings on the surface 0.29 eV (31%) too low and the 3 recombinations 0.28 eV (22%) too high. In rev-vdW-DF2, 29 differences between them of over 0.2 eV (0.87 on average) were 58% off, and 86% had the right sign. So rev-vdW-DF2 missed our pass mark (0.2 eV and 25%, with differences under 50% off and 85% right in sign). RPBE met it. Trends between faces are barely tested. No measured case had a halogen, a precursor or a large ligand, or was on Mo or a silicide.", "A random 162 steps were searched again on PET-MAD alone, about three times as hard and from another seed. In rev-vdW-DF2 its top was over 0.1 eV lower (about 14% of a typical barrier) in 24, and that much higher in 11. Only 10 of the lower ones were converged saddles that lead to the products, and those were at most 0.5 eV lower.", "As a test of the program alone, VASP made r²SCAN+rVV10 single points on the same structures for 1099 steps of smaller fragments without spin. Its barriers differed from our DFT code's by a mean 0.004 eV (0.6% of their mean size), and by at most 0.03."], "outcome": "The top is a saddle that was converged on DFT's forces, with a negative curvature along its mode. DFT relaxations from its two sides gave the structures before and after it. Those could stop at 0.05 eV/Å, so either may be a shelf and no true minimum.", "top_above_the_reactants_eV": {"rev-vdW-DF2": 0.28, "r²SCAN+rVV10": 0.38, "optB88-vdW": 0.3, "RPBE": 0.12, "range": "0.26 eV, 96% of their mean size (0.10 eV without RPBE)"}, "reaction_energy_eV": {"rev-vdW-DF2": -0.79, "r²SCAN+rVV10": -0.84, "optB88-vdW": -0.77, "RPBE": -0.8, "range": "0.07 eV, 9% of their mean size (0.07 eV without RPBE)", "signs": "agree"}, "rates": {"about": "By transition-state theory, at kT/h over the highest in free energy of the top and the two sides, with no tunnelling, diffusion or count of equivalent paths. Where two fragments meet, a constant is per site, and is to be multiplied by both coverages. The adsorbate's atoms vibrate harmonically on a rigid slab, with imaginary modes and those under 50 cm⁻¹ raised to that, which understates the entropy of what is loosely bound.", "°C": [200, 300, 400], "forward": {"rev-vdW-DF2_zero_point_change_to_the_top_eV": -0.08, "rev-vdW-DF2_prefactor_over_the_top_at_300_°C_per_s": "2.5e+13", "log10_rate_constant_per_s": {"rev-vdW-DF2": [11.1, 11.6, 11.9], "r²SCAN+rVV10": [10.0, 10.7, 11.2], "optB88-vdW": [10.9, 11.4, 11.8], "RPBE": [12.9, 13.0, 13.1], "range": [2.9, 2.3, 1.9], "range_without_RPBE": [1.1, 0.9, 0.7]}}, "backward": {"rev-vdW-DF2_zero_point_change_to_the_top_eV": 0.01, "rev-vdW-DF2_prefactor_over_the_top_at_300_°C_per_s": "1.5e+13", "log10_rate_constant_per_s": {"rev-vdW-DF2": [1.7, 3.7, 5.1], "r²SCAN+rVV10": [0.1, 2.4, 4.0], "optB88-vdW": [1.7, 3.7, 5.2], "RPBE": [3.3, 5.1, 6.3], "range": [3.2, 2.7, 2.3], "range_without_RPBE": [1.6, 1.3, 1.2]}}}, "in_rev-vdW-DF2": {"apart": {"CHC(O)CHCCHC*": "C to 3 Ru; C to 1 Ru (×3); C to 2 Ru (×2); O to 1 Ru", "CH*": "C to 3 Ru", "CCHCCHCO*": "C to 3 Ru (×2); C to 1 Ru (×2); C to 2 Ru; O to 1 Ru"}, "along_the_path": {"before": {"eV_against_the_top_on_the_structures_mesh": -0.24, "parting_C7–C8_Å": 1.54, "bonded": "C to 3 Ru (×2); C to 1 Ru (×2); C to 2 Ru"}, "top": {"eV_against_the_top_on_the_structures_mesh": 0.0, "parting_C7–C8_Å": 1.84, "bonded": "C to 3 Ru (×2); C to 1 Ru (×3); C to 2 Ru"}, "after": {"eV_against_the_top_on_the_structures_mesh": -0.95, "parting_C7–C8_Å": 2.64, "bonded": "C to 3 Ru (×4); C to 1 Ru (×2); O to 1 Ru"}}, "at_the_top": {"bonds_to_the_slab_Å": {"C1–Ru(s)": [2.01, 2.02, 2.08], "C2–Ru(s)": [2.19], "C4–Ru(s)": [2.06, 2.26], "C5–Ru(s)": [2.24], "C7–Ru(s)": [2.31], "C8–Ru(s)": [2.05, 2.07, 2.09]}, "own_bonds_Å": {"C1–C2": 1.45, "C2–C4": 1.44, "C4–C5": 1.45, "C5–C7": 1.47, "C7–C8": 1.84, "C7–O10": 1.22}, "bader_charge_e": -1.43, "bader_charges_e": {"C1": -0.5, "C2": -0.07, "C4": -0.23, "C5": -0.11, "C7": 0.87, "C8": -0.53, "O10": -1.08}, "work_function_eV": {"clean": 5.3, "with_it": 5.13}, "d_band_centre_of_the_bonded_atoms_when_clean_eV": -1.46, "largest_move_of_a_slab_atom_Å": 0.14, "wavenumbers_cm-1": "337i 108 145 234 277 332 382 422 446 465 485 496 517 521 557 636 674 813 840 877 995 1063 1107 1135 1249 1315 1626 2940 3012 3013", "structure_Å": "C1 0.00 0.00 1.26; C2 1.13 -0.35 2.09; H3 1.05 -1.07 2.91; C4 2.41 0.19 1.68; C5 3.70 -0.23 2.18; H6 3.79 -1.00 2.95; C7 4.76 0.79 2.19; C8 4.03 2.28 1.40; H9 3.88 2.79 2.37; O10 5.73 0.88 2.92; Ru(s) -1.41 -0.88 0.11; Ru(s) 1.38 -0.90 -0.01; Ru(s) -0.03 1.61 0.06; Ru(s) 2.62 1.51 0.12; Ru(s) 4.07 -0.87 0.06; Ru(s) 5.42 1.49 0.08; Ru(s) 4.05 3.89 0.06"}}, "run_times": ["a search for a fragment's poses with the learned potential PET-MAD (74 atoms): 388 s on 16 vCPUs (AMD EPYC).", "a search for a step's saddles with the learned potential PET-MAD (74 atoms): 1,116 s on 16 vCPUs (Intel Xeon).", "rev-vdW-DF2 search for a saddle and its ends in our DFT code, with the learned potential PET-MAD choosing the steps (74 atoms): 579 s on 16 vCPUs (Intel Xeon).", "rev-vdW-DF2 relaxation of a slab in our DFT code (64 atoms): 29 s on 16 vCPUs (AMD EPYC).", "rev-vdW-DF2 single point on a slab in our DFT code, with a search for lower electronic states, 3 runs (64 to 74 atoms): 16 to 310 s each on 16 vCPUs (AMD EPYC).", "r²SCAN+rVV10 single point on a slab in our DFT code, with a search for lower electronic states, 2 runs (64 to 74 atoms): 122 to 130 s each on 16 vCPUs (AMD EPYC).", "optB88-vdW single point on a slab in our DFT code, with a search for lower electronic states, 2 runs (64 to 74 atoms): 32 to 44 s each on 16 vCPUs (AMD EPYC).", "RPBE single point on a slab in our DFT code, with a search for lower electronic states, 2 runs (64 to 74 atoms): 24 to 53 s each on 16 vCPUs (AMD EPYC).", "searches for saddles and their ends with a learned potential, and not DFT (74 atoms): 5 s on one shared H100.", "rev-vdW-DF2 force constants of an adsorbate by finite differences in our DFT code, 2 runs (74 atoms): 988 to 1,193 s each on 16 vCPUs (Intel Xeon)."]}